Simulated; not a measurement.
{"formula": "Zr4SnS8", "space_group": "R-3m", "property": "orbital make-up of the electronic states", "method": {"name": "r²SCAN, with Löwdin's projections of the states", "program": "our DFT code", "known_error": "In our tests on 61 crystals, our DFT code and VASP agreed within 0.05 eV on a centre and 1 point on a share nine times in ten, but another choice of orbitals often changes a share by 10 to 60% of itself, and typically moves a centre by 0.1 eV, or by 0.3 for an early metal's d and 0.7 for a metal's p."}, "notes": ["Our DFT code projects the states on free atoms' orbitals, made orthogonal by Löwdin's method, and our own script averages over energy, so counts and shares are approximate.", "A shell's centre is the mean energy of the middle 80% of its filled states, over all its element's atoms, and its marks are the means around their 10% and 90% points. Its count includes its share of the bonds, so a formally empty shell has one too.", "Energies are from the Fermi level, and states are counted down to −17 eV. A shell may have gaps between its marks, so its centre is a mean and needn't be a level. Weight in a distant band can pull a mark far out, and the centre too.", "Densities of states are of both spins, and are converged to about 5%, except beside narrow peaks and in dips. Those at the Fermi level are averaged over about 0.1 eV, so beside a steep edge they take in its tail.", "The rest of the states lies in shells that aren't named, such as most elements' outer s, or in no orbital, as between the atoms. Most metals' empty p shells aren't projected on, so their neighbours' counts and shares take in part of that weight.", "These states are calculated without spin–orbit coupling, which would split Sn 5p."], "structure": {"cell": {"a": 7.28, "c": 20.547}, "sites": [["Zr", "3a", 0, 0, 0], ["Zr", "9e", 0.5, 0, 0], ["Sn", "3b", 0, 0, 0.5], ["S", "6c", 0, 0, 0.2621], ["S", "18h", 0.1669, 0.8331, 0.0744]], "relaxed_in": "r²SCAN", "starting_structure": "a calculated one from the Alexandria database"}, "values": {"filled_shells": {"Zr 4d": {"electrons_per_atom": 2.7, "centre_eV": null, "lower_mark_eV": null, "upper_mark_eV": -0.7}, "Sn 5s": {"electrons_per_atom": 1.9, "centre_eV": -6.52, "lower_mark_eV": -10.5, "upper_mark_eV": -2.1}, "Sn 5p": {"electrons_per_atom": 1.4, "centre_eV": null, "lower_mark_eV": null, "upper_mark_eV": -4.1}, "S 3p": {"electrons_per_atom": 4.6, "centre_eV": -4.05, "lower_mark_eV": -5.6, "upper_mark_eV": -2.5}}, "states_at_the_fermi_level_per_eV_per_atom": 0.4, "mean_states_per_eV_per_atom_in_ranges_from_the_fermi_level": {"−1.5 to 0 eV": 0.11, "−0.3 to 0 eV": 0.36, "0 to 0.3 eV": 0.41, "0 to 1.5 eV": 0.59}, "shares_at_the_fermi_level_percent": {"Zr 4d": 74, "S 3p": 17, "Sn 5p": 1, "Sn 5s": 1, "the rest": 6}, "states_at_the_fermi_level_per_eV_per_atom_of_its_element": {"Zr 4d": 0.97, "Sn 5s": 0.037, "Sn 5p": 0.075, "S 3p": 0.11}}, "ground_state": {"method": "r²SCAN", "program": "our DFT code", "energy_above_hull_meV_per_atom": 65, "magnetic_order": "none"}, "notes_on_the_results": {"notes": ["Part of Zr 4d lies far down, among the s bands, which pull its lower mark down to −10.8 eV, and can pull its centre too, which comes out at −4.33 eV, so neither is given as a value.", "Part of Sn 5p lies far down, among the s bands, which pull its lower mark down to −14.0 eV, and can pull its centre too, which comes out at −6.82 eV, so neither is given as a value.", "Within 1.5 eV of the Fermi level the density of states, per eV and atom and averaged over about 0.1 eV, is highest (0.86) at +0.55 eV. Unaveraged, it is under 0.002, as in a gap or a very light band, from about −1.03 to −0.63 eV."]}, "run_times": {"this_property": ["Our DFT code, r²SCAN single point with density of states (13 atoms, 6×6×6 k-mesh, 11×11×11 k-mesh for the density of states): 21 s on 16 vCPUs (AMD EPYC)."]}}